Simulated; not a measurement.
{"formula": "BaAu2In2", "space_group": "Pnma", "property": "plasma frequency and Fermi velocity", "method": {"name": "r²SCAN", "program": "The DFT code and BoltzTraP2 26.3.1", "known_error": "In our tests on 28 metals, its plasma frequencies missed the measured ones by 13% in the median and were mostly too high, most of all in the magnets Fe and FeSn, at 1.7 and 2.6 times the measured."}, "notes": ["BoltzTraP2 interpolated the bands from 3360 irreducible k-points. The sums over the Fermi surface are at 300 K, without spin–orbit coupling. The plasma frequency is Drude's, unscreened. All electrons are taken to have one mean free path λ, which isn't calculated. Correlations that make electrons heavier are left out."], "structure": {"cell": {"a": 8.861, "b": 4.775, "c": 12.409}, "sites": [["Ba", "4c", 0.2209, 0.25, 0.1654], ["Au", "4c", 0.4099, 0.25, 0.478], ["Au", "4c", 0.4693, 0.25, 0.8384], ["In", "4c", 0.1032, 0.25, 0.4506], ["In", "4c", 0.1373, 0.25, 0.8572]], "relaxed_in": "r²SCAN", "starting_structure": "a measured one from the Crystallography Open Database"}, "values": {"plasma_frequency_eV": 3.54, "rms_fermi_velocity_1e5_m_per_s": 4.73, "resistivity_times_mean_free_path_1e-16_ohm_m2": 20.2, "lowest_plasma_frequency_eV": 2.92, "highest_plasma_frequency_eV": 4.36, "resistivity_times_mean_free_path_along_best_axis_1e-16_ohm_m2": 13.6, "resistivity_times_mean_free_path_along_worst_axis_1e-16_ohm_m2": 30.5}, "ground_state": {"method": "r²SCAN", "program": "dft", "energy_above_hull_meV_per_atom": 0, "magnetic_order": "none"}, "notes_on_the_results": {"notes": ["The plasma frequency is 4.36 eV along b, 3.17 along a and 2.92 along c, with a root mean square of 3.54.", "The resistivity times λ is 13.6 × 10⁻¹⁶ Ω m² along b, 24.0 along a and 30.5 along c, with a harmonic mean of 20.2."]}, "run_times": {"this_property": ["r²SCAN single point with band energies, 16 runs (20 atoms, 96 k-points): from 26 s (bands at 36 k-points) to 1.8 min (bands at 672 k-points) on 16 vCPUs, summing to 19 min.", "BoltzTraP2, band interpolation and Boltzmann transport, 5 runs (20 atoms): from 2 s (10 bands, 36 irreducible k-points) to 10 s (12 bands, 1,280 irreducible k-points) on 4 vCPUs (Intel Xeon), summing to 22 s.", "BoltzTraP2, band interpolation and Boltzmann transport (20 atoms, 12 bands, 3,360 irreducible k-points): 60 s on 32 vCPUs (AMD EPYC).", "Together these used 5.7 vCPU-hours."]}}